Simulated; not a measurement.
{"material": "amorphous SiO₂/largely crystalline HfO₂ with an oxide layer of 50% Sr and 50% Ti", "family": "dipole layers between amorphous silica and largely crystalline hafnia", "design": {"dopant": "Sr", "codopant": "Ti", "share": 50}, "added_cations_1e14_per_cm2": {"Sr": 3.63, "Ti": 3.63}, "method": "Learned potentials made this structure. NEP89 quenched the two films, and PET-MAD relaxed them, and then, with every mass set to 25 u, melted the middle of the stack at 5000 K, held it at 3200 K for 4.5 ps, cooled it to 1400 K in 9 ps and then to 100 K, and relaxed it. r²SCAN at 500 eV (PAW, Γ point, dipole correction) then relaxed it for up to 12 steps, towards 0.12 eV/Å. Atoms tagged 0 stayed where the potentials put them, and those tagged 2 moved as one body. The undoped stacks' and crystalline oxides' values were calculated beforehand in the DFT code, with the same PAW files. A threshold shift is the vacuum step of a blank, which is the same stack with a layer of HfO₂, less this stack's.", "check_against_measurements": "This method missed its check: for six elements, differences between mean shifts were 0.32 V off, where 0.25 was allowed and predicting no change gives 0.44. That supports a large change's direction, and not its size. The other quantities are unchecked. Measured with Sr alone, in other stacks: the most negative of five caps of unknown dose (Kirsch et al., Applied Physics Letters, 2008), whose shifts were 0.25 to 0.6 V in size (Sivasubramani et al., VLSI Symposium 2007). Measured with Ti alone, in other stacks: about +0.25 V for 1 nm of its oxide (Maeng et al., Applied Physics Letters 96, 082905, 2010).", "limits": "There is no silicon channel, gate metal or fixed charge, and the layer was put at the interface by hand. The potentials have no explicit long-range electrostatics. PET-MAD's energies favour large dipoles more than r²SCAN's do, so it probably exaggerates differences between layers. The slab's free faces can set its gap. The melt's height is fixed by an assumed volume for each oxide, which the added thickness mostly repeats.", "note": "This is one small glass. Its step scatters from glass to glass by 0.6 to 1.2 V, depending on the layer, so only the mean of many is a prediction. A state's shares are as the DFT code divides it among the atoms, and another division would give other shares.", "zero_of_the_shifts": "The blank only adds HfO₂ to HfO₂, which should shift nothing, yet its vacuum step lies 0.26 ± 0.05 V from that of the stack with no layer, for an unknown cause. So the zero of these shifts is unsure by about that much, and those from the blank were mostly more negative than the measured ones.", "threshold_shift_of_all_cells_V": {"mean": -0.597, "standard_error": 0.075, "cells": 128, "mean_from_the_stack_with_no_layer": -0.332}, "r2SCAN": {"vacuum_step_hafnia_less_silica_eV": -0.172, "slab_gap_eV": 2.683, "highest_filled_state_shares": {"Si": 0.0, "O": 0.95, "Hf": 0.05, "Ti": 0.0, "Sr": 0.0}, "lowest_empty_state_shares": {"Si": 0.01, "O": 0.25, "Hf": 0.03, "Ti": 0.71, "Sr": 0.0}, "threshold_shift_V": -1.356, "largest_force_left_eV_per_angstrom": 0.079, "dopants": {"Sr": {"effective_coordination_number": 5.23, "oxygen_bond_angstrom": 2.541, "share_of_its_oxygens_on_Si": 0.37, "share_of_its_oxygens_on_Hf": 0.58}, "Ti": {"effective_coordination_number": 4.26, "oxygen_bond_angstrom": 1.868, "share_of_its_oxygens_on_Si": 0.27, "share_of_its_oxygens_on_Hf": 0.53}}, "Si_O_Si_bridges": 45, "oxygens_on_one_Si": 6, "O_O_bonds": 0}, "structure_from_the_learned_potentials": {"cell_angstrom": [10.5, 10.5, 29.0], "elements": "Si O O O O O O O O O Si O Si O O Si Si Si O O O O Si O O O O O Si O O Si O O O Si Si O O O O O O O O Si O Si O O Si Si Si O Si Si Si Si O O Si O O Si O O O Si O O Si O O O Hf Hf Hf O O Hf Hf O O O O Hf O O O Hf O O Hf O O O Hf O O Hf Hf Hf O Hf O O O O Hf O Hf O O O Hf Hf O O O O Hf O Hf O Hf O O O O Hf O O O O O O O Hf O O O O Hf Hf O O Ti O Sr Ti O Sr O O O O O Ti Ti O O Sr Sr O", "tags": "10111111100010110000100100100100111111000100100010111111100011001100011121121111111122221112121212122121122122222111212221212212122211211121122211111111111111111111", "positions_angstrom": [[6.438, 4.163, 11.889], [1.604, 3.578, 8.65], [8.948, 1.782, 9.471], [1.859, 1.245, 12.216], [7.934, 4.848, 11.861], [8.335, 9.828, 10.068], [7.019, 9.798, 12.404], [5.651, 4.801, 10.586], [5.214, 9.53, 10.7], [5.848, 6.997, 9.013], [1.526, 3.075, 7.117], [8.261, 9.441, 5.386], [8.514, 10.015, 11.692], [1.726, 1.472, 7.052], [9.938, 6.511, 11.887], [0.742, 6.966, 11.012], [8.939, 3.014, 6.032], [4.393, 4.19, 7.059], [9.164, 0.213, 7.509], [5.529, 4.785, 6.001], [3.956, 1.276, 10.484], [5.599, 0.946, 6.214], [9.341, 0.075, 5.891], [9.283, 0.986, 11.902], [7.541, 5.536, 7.57], [2.897, 3.779, 6.453], [3.897, 2.741, 12.943], [0.413, 10.182, 5.629], [8.28, 0.438, 8.829], [1.915, 7.511, 12.01], [4.138, 5.215, 8.292], [7.196, 8.347, 6.018], [1.123, 5.567, 10.277], [7.502, 7.249, 12.508], [0.531, 0.404, 9.949], [10.099, 1.598, 10.579], [1.254, 9.524, 9.479], [5.506, 4.818, 13.265], [1.435, 9.415, 7.869], [3.192, 10.084, 5.981], [8.231, 4.339, 5.329], [0.162, 3.095, 10.845], [5.116, 2.912, 7.755], [6.744, 0.899, 8.544], [8.263, 6.706, 9.879], [7.1, 5.345, 6.011], [7.702, 2.66, 7.056], [7.386, 6.855, 8.514], [2.739, 9.501, 10.084], [7.171, 6.848, 5.33], [1.377, 3.976, 10.172], [4.868, 5.836, 9.587], [3.067, 2.072, 11.64], [6.584, 2.64, 12.132], [4.115, 10.3, 9.797], [8.359, 6.371, 11.472], [5.431, 9.221, 12.257], [1.708, 10.411, 6.613], [7.702, 8.119, 7.548], [9.097, 1.572, 5.24], [3.915, 4.265, 13.49], [3.395, 4.347, 15.006], [4.488, 10.1, 8.21], [6.295, 1.896, 7.353], [0.454, 8.194, 9.99], [4.795, 10.037, 13.503], [5.653, 8.899, 6.036], [4.717, 10.113, 6.601], [10.487, 3.394, 6.543], [2.707, 3.502, 10.919], [3.409, 6.867, 11.963], [3.724, 6.589, 10.415], [4.73, 5.989, 23.76], [3.395, 7.421, 15.202], [5.166, 5.819, 18.532], [6.169, 9.492, 22.233], [10.455, 2.698, 17.04], [8.81, 6.091, 19.103], [0.83, 5.968, 15.8], [7.82, 0.717, 19.619], [1.808, 7.762, 19.451], [9.367, 4.522, 16.926], [3.823, 1.058, 18.566], [6.409, 5.994, 20.144], [2.288, 5.991, 23.708], [0.918, 2.491, 22.228], [9.98, 9.491, 23.759], [5.054, 0.742, 21.942], [5.725, 2.544, 15.825], [2.679, 5.863, 16.267], [1.386, 2.497, 20.093], [10.303, 7.741, 21.945], [4.956, 9.885, 18.546], [5.055, 7.74, 21.946], [4.671, 7.751, 12.54], [10.304, 4.242, 21.944], [7.3, 3.456, 16.449], [2.288, 2.492, 23.701], [6.673, 2.474, 20.158], [8.834, 4.24, 23.336], [6.171, 2.491, 22.238], [7.875, 4.1, 19.667], [9.98, 5.991, 23.759], [7.703, 7.768, 19.525], [5.928, 7.864, 18.346], [5.054, 4.24, 21.945], [2.33, 0.739, 21.746], [8.891, 2.48, 18.882], [0.919, 5.992, 22.233], [2.288, 9.495, 23.706], [3.582, 4.239, 23.334], [7.539, 2.494, 23.715], [7.582, 4.237, 21.752], [8.727, 9.472, 19.748], [2.231, 4.266, 19.531], [9.726, 6.536, 17.1], [7.582, 0.746, 21.752], [1.217, 5.91, 20.127], [7.581, 7.741, 21.752], [4.729, 9.49, 23.757], [3.582, 0.739, 23.331], [6.671, 4.386, 18.129], [6.168, 5.99, 22.235], [8.273, 8.009, 17.387], [3.583, 7.739, 23.335], [7.539, 9.494, 23.706], [4.144, 4.321, 19.315], [2.332, 4.243, 21.747], [0.997, 9.515, 20.128], [8.833, 7.74, 23.335], [9.982, 2.49, 23.756], [10.303, 0.74, 21.941], [9.416, 9.132, 12.714], [1.008, 1.112, 17.785], [4.729, 2.488, 23.76], [0.752, 2.631, 15.262], [7.432, 4.959, 15.08], [2.018, 0.645, 19.414], [7.539, 5.992, 23.708], [8.687, 2.172, 15.94], [1.716, 3.953, 17.595], [2.331, 7.741, 21.751], [0.919, 9.491, 22.232], [8.834, 0.74, 23.336], [7.986, 9.75, 15.148], [6.18, 9.781, 20.132], [7.061, 9.112, 16.585], [3.148, 6.457, 18.191], [3.257, 2.115, 16.326], [8.27, 8.206, 14.015], [0.602, 7.613, 17.946], [9.963, 4.663, 14.286], [3.139, 5.469, 12.734], [3.25, 9.108, 19.08], [2.611, 10.274, 15.249], [5.128, 5.684, 16.444], [6.542, 7.712, 15.02], [3.913, 9.177, 15.036], [5.987, 5.987, 14.921], [6.986, 0.056, 17.81], [9.235, 7.152, 14.99], [0.59, 0.509, 14.019], [6.615, 1.274, 14.045], [5.082, 9.591, 16.434]]}, "structure_after_r2SCAN": {"cell_angstrom": [10.5, 10.5, 29.0], "elements": "Si O O O O O O O O O Si O Si O O Si Si Si O O O O Si O O O O O Si O O Si O O O Si Si O O O O O O O O Si O Si O O Si Si Si O Si Si Si Si O O Si O O Si O O O Si O O Si O O O Hf Hf Hf O O Hf Hf O O O O Hf O O O Hf O O Hf O O O Hf O O Hf Hf Hf O Hf O O O O Hf O Hf O O O Hf Hf O O O O Hf O Hf O Hf O O O O Hf O O O O O O O Hf O O O O Hf Hf O O Ti O Sr Ti O Sr O O O O O Ti Ti O O Sr Sr O", "tags": "10111111100010110000100100100100111111000100100010111111100011001100011121121111111122221112121212122121122122222111212221212212122211211121122211111111111111111111", "positions_angstrom": [[6.609, 3.997, 11.611], [1.604, 3.578, 8.65], [9.004, 1.745, 9.488], [2.054, 1.21, 12.358], [8.102, 4.635, 11.434], [8.391, 9.736, 9.914], [7.274, 9.487, 12.276], [5.701, 4.695, 10.428], [5.373, 9.524, 10.607], [5.848, 6.997, 9.013], [1.526, 3.075, 7.117], [8.261, 9.441, 5.386], [8.694, 9.824, 11.503], [1.726, 1.472, 7.052], [10.089, 6.314, 11.788], [0.904, 6.884, 10.997], [8.939, 3.014, 6.032], [4.393, 4.19, 7.059], [9.164, 0.213, 7.509], [5.529, 4.785, 6.001], [4.054, 1.243, 10.522], [5.599, 0.946, 6.214], [9.341, 0.075, 5.891], [9.308, 0.835, 11.868], [7.541, 5.536, 7.57], [2.897, 3.779, 6.453], [4.135, 2.768, 12.954], [0.413, 10.182, 5.629], [8.28, 0.438, 8.829], [2.036, 7.402, 12.061], [4.138, 5.215, 8.292], [7.196, 8.347, 6.018], [1.311, 5.478, 10.299], [7.746, 6.887, 12.631], [0.597, 0.326, 9.993], [10.149, 1.518, 10.597], [1.345, 9.468, 9.489], [5.917, 4.73, 13.046], [1.435, 9.415, 7.869], [3.192, 10.084, 5.981], [8.231, 4.339, 5.329], [0.268, 2.991, 10.889], [5.116, 2.912, 7.755], [6.744, 0.899, 8.544], [8.299, 6.765, 9.866], [7.1, 5.345, 6.011], [7.702, 2.66, 7.056], [7.386, 6.855, 8.514], [2.831, 9.471, 10.096], [7.171, 6.848, 5.33], [1.478, 3.884, 10.2], [4.9, 5.807, 9.564], [3.231, 2.038, 11.73], [6.686, 2.462, 11.807], [4.198, 10.29, 9.809], [8.511, 6.19, 11.382], [5.639, 9.169, 12.141], [1.708, 10.411, 6.613], [7.702, 8.119, 7.548], [9.097, 1.572, 5.24], [4.346, 4.296, 13.461], [4.08, 4.501, 15.013], [4.488, 10.1, 8.21], [6.295, 1.896, 7.353], [0.635, 8.072, 9.936], [5.117, 10.103, 13.339], [5.653, 8.899, 6.036], [4.717, 10.113, 6.601], [10.487, 3.394, 6.543], [2.801, 3.425, 10.954], [3.57, 6.847, 11.976], [3.789, 6.567, 10.417], [5.759, 6.183, 23.389], [4.014, 7.654, 15.166], [6.173, 5.935, 18.102], [7.198, 9.686, 21.863], [11.384, 2.961, 16.868], [9.805, 6.291, 18.737], [1.604, 6.02, 15.354], [8.829, 0.885, 19.259], [2.836, 7.925, 19.103], [10.174, 4.678, 16.561], [4.799, 1.285, 18.283], [7.392, 6.174, 19.738], [3.318, 6.185, 23.338], [1.948, 2.685, 21.858], [11.01, 9.684, 23.389], [6.083, 0.936, 21.572], [6.606, 2.584, 15.512], [3.323, 6.08, 16.187], [2.411, 2.708, 19.747], [11.332, 7.935, 21.575], [5.927, 10.146, 18.204], [6.084, 7.934, 21.576], [4.877, 7.73, 12.445], [11.334, 4.436, 21.573], [8.209, 3.479, 16.07], [3.318, 2.685, 23.331], [7.676, 2.661, 19.781], [9.864, 4.433, 22.966], [7.201, 2.684, 21.868], [8.844, 4.29, 19.295], [11.01, 6.184, 23.389], [8.7, 7.978, 19.168], [7.0, 8.06, 17.869], [6.083, 4.433, 21.575], [3.359, 0.932, 21.376], [9.9, 2.665, 18.556], [1.949, 6.186, 21.863], [3.318, 9.688, 23.336], [4.611, 4.432, 22.964], [8.568, 2.687, 23.345], [8.611, 4.43, 21.382], [9.752, 9.668, 19.396], [3.296, 4.48, 19.249], [10.646, 6.652, 16.731], [8.611, 0.94, 21.382], [2.213, 6.111, 19.8], [8.61, 7.934, 21.381], [5.758, 9.684, 23.387], [4.612, 0.933, 22.961], [7.677, 4.525, 17.716], [7.198, 6.183, 21.865], [9.382, 8.286, 17.081], [4.612, 7.933, 22.965], [8.568, 9.688, 23.336], [5.179, 4.377, 18.816], [3.361, 4.436, 21.377], [1.995, 9.669, 19.738], [9.863, 7.934, 22.965], [11.012, 2.683, 23.386], [11.332, 0.934, 21.571], [9.72, 8.838, 12.215], [1.959, 1.34, 17.517], [5.759, 2.682, 23.39], [1.666, 2.826, 15.1], [8.254, 4.866, 14.578], [3.009, 0.834, 19.108], [8.568, 6.186, 23.338], [9.667, 2.224, 15.663], [2.496, 4.305, 17.391], [3.361, 7.934, 21.381], [1.948, 9.685, 21.861], [9.864, 0.934, 22.966], [8.837, 9.776, 14.765], [7.203, 9.915, 19.763], [7.967, 9.181, 16.336], [4.208, 6.606, 18.06], [4.11, 2.266, 16.076], [8.896, 8.133, 13.808], [1.839, 7.48, 17.426], [10.857, 4.652, 13.954], [3.445, 5.44, 12.752], [4.268, 9.289, 18.726], [3.22, 10.465, 15.336], [6.052, 5.782, 16.023], [7.368, 7.752, 14.946], [4.504, 9.381, 15.025], [6.876, 6.001, 14.469], [7.962, 0.222, 17.46], [10.004, 7.168, 14.722], [0.992, 0.607, 14.396], [7.151, 1.177, 13.732], [5.949, 9.861, 16.128]]}, "run_times": ["melt and quench of 2 cells with the learned potential PET-MAD, 64 runs (164 atoms): 2,207 to 5,026 s each on 4 vCPUs (AMD EPYC, Intel Xeon).", "r²SCAN relaxation, 128 runs (164 atoms): 118 to 1,129 s each on 16 vCPUs (AMD EPYC, Intel Xeon).", "HSE06 single point, 4 runs (164 atoms): 443 to 894 s each on 16 vCPUs (AMD EPYC, Intel Xeon)."]}